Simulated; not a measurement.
{"formula": "Y3Rh", "space_group": "Cmcm", "property": "plasma frequency and Fermi velocity", "method": {"name": "r²SCAN", "program": "The DFT code and BoltzTraP2 26.3.1", "known_error": "In our tests on 28 metals, its plasma frequencies missed the measured ones by 13% in the median and were mostly too high, most of all in the magnets Fe and FeSn, at 1.7 and 2.6 times the measured."}, "notes": ["BoltzTraP2 interpolated the bands from 425 irreducible k-points. The sums over the Fermi surface are at 300 K, without spin–orbit coupling. The plasma frequency is Drude's, unscreened. All electrons are taken to have one mean free path λ, which isn't calculated. Correlations that make electrons heavier are left out.", "These are the figures of the magnetic order that is given, and can change much with that order."], "caution": "The crystal's structure or ground state is in some doubt; see the notes after the results.", "values": {"plasma_frequency_eV": 2.27, "rms_fermi_velocity_1e5_m_per_s": 2.35, "resistivity_times_mean_free_path_1e-16_ohm_m2": 24.3, "lowest_plasma_frequency_eV": 1.82, "highest_plasma_frequency_eV": 2.59, "resistivity_times_mean_free_path_along_best_axis_1e-16_ohm_m2": 19.7, "resistivity_times_mean_free_path_along_worst_axis_1e-16_ohm_m2": 34.3, "spin_polarisation_of_current_percent": 9}, "structure": {"cell": {"a": 3.78, "b": 12.24, "c": 9.455}, "sites": [["Y", "4c", 0, 0.0789, 0.25], ["Y", "8f", 0, 0.3596, 0.0686], ["Rh", "4c", 0, 0.7528, 0.25]], "relaxed_in": "r²SCAN", "starting_structure": "a calculated one from the Open Quantum Materials Database"}, "ground_state": {"method": "r²SCAN", "program": "dft", "energy_above_hull_meV_per_atom": 37, "magnetic_order": "ferromagnetic", "kind_of_order_is_decided_in_this_method": false}, "notes_on_the_results": {"notes": ["The plasma frequency is 2.59 eV along c, 2.33 along a and 1.82 along b, with a root mean square of 2.27.", "The resistivity times λ is 19.7 × 10⁻¹⁶ Ω m² along c, 22.9 along a and 34.3 along b, with a harmonic mean of 24.3.", "The mean plasma frequency is 1.67 eV for the majority spin and 1.53 eV for the minority spin, which add in squares. In these sums the two spins have 0.63 and 0.35 states per eV and atom, with root-mean-square velocities of 2.16 and 2.67 × 10⁵ m/s. With one relaxation time, the current's spin polarisation is 9%, in favour of the majority spin.", "The remaining notes are on the crystal's structure and ground state.", "The crystal lies 37 meV per atom above another structure of this formula, one from the Materials Project in space group Pnma.", "The magnetic order is undecided, since a rougher run with opposed spins, which are slight within the atomic spheres, ended near or below parallel spins and wasn't followed up. DFT often gives a metal weak moments that the real one lacks, so this one's may not be real."]}, "run_times": {"this_property": ["r²SCAN single point with band energies, 5 runs (8 atoms, 432 k-points, spin-polarised): from 26 s (bands at 71 k-points) to 79 s (bands at 320 k-points) on 16 vCPUs, summing to 4.0 min.", "BoltzTraP2, band interpolation and Boltzmann transport, 3 runs (8 atoms, 16 bands): from 3 s (71 irreducible k-points) to 6 s (425 irreducible k-points) on 4 vCPUs (AMD EPYC), summing to 13 s.", "Together these used 64 vCPU-minutes."]}}